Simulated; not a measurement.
{"material": "amorphous Ti₀.₉Zr₀.₁O₂ on monolayer MoS₂", "family": "amorphous insulators on monolayer channels", "design": {"channel": "MoS2", "host": "Ti", "guest": "Zr", "share": 0.1, "nitrogen": 0}, "what": "one periodic stack of amorphous Ti₀.₉Zr₀.₁O₂ and monolayer MoS₂, with two interfaces", "formula": "Mo12Ti34Zr4H8O80S24", "method": "A stack is periodic, with one perfect trigonal prismatic sheet of 12 formula units between the two faces of a film of the insulator. The film was melted and quenched alone by the learned potential PET-MAD, with every mass set to 25 u, and four hydrogens on each face, which extra anions balance (two H₂O in an oxide). Restraints kept it within 21 Å, the anions apart, and each hydrogen on an anion near its face. That potential, with D3's dispersion, laid the sheet on the film and set the stack's height. Then r²SCAN+rVV10 relaxed its atoms for up to about eight steps at Γ, and r²SCAN at one other k-point lined up the sheet and the film's middle by the potentials at their atoms. The insulator's edges are medians over 6 cells of the glass alone, which PET-MAD quenched and r²SCAN relaxed. They are from PBE0 with 1/ε∞ of exact exchange, in one snapshot of PET-MAD's zero-point and 300 K vibrations. The sheet is cut from the 2H crystal, as r²SCAN+rVV10 relaxes that. Its edges are the free sheet's in HSE06, each moved as spin–orbit coupling moves r²SCAN's. The code is our DFT code, but for the crystal, the spin–orbit shifts and the glass's ε∞, which are VASP's.", "check_against_measurements": {"summary": "This method failed its check, against 20 barriers for holes by photoemission on MoS₂ and WS₂ of one or more layers. A change of insulator was 1.31 eV off (root mean square), where 0.5 was allowed and predicting no change gives 1.28. The values were 1.0 eV off, and the worst, one each of TiO₂ and ZnO, 2.5 eV. Three changes of channel on silica were 0.95 eV off, against 0.57. Six conduction edges by internal photoemission were from 0.4 eV too low to 1.4 eV too high. These figures are from before hydrogen was tethered to the anions in the melt. The channel's gap, which the barrier for electrons subtracts, is unchecked, as are the density, the permittivity and the bonds.", "properties": {}}, "caveats": ["The barriers rest on the dipoles of the film's faces, which the potential and the assumed amount of hydrogen set, and the standard errors leave that out. The potential feels no long-range field, and nothing keeps a film unpolarised. So a stack's barriers are for the film's middle, between faces whose own can differ by 2 eV. An insulator that is grown on a sheet may meet it quite differently, and its screening of the sheet's gap isn't included.", "A stack has a gap if r²SCAN gives it over 0.3 eV at its one k-point. The others are averaged in, and the mean is unsound if they are the majority.", "By our own rule, a cell is partly crystallised if its cations' strongest Bragg peak is over half a perfect crystal's. Glassy ones have 0.15 to 0.4 of it, and some lie between.", "The hybrid's gaps of these glasses can miss those of real films by about 2 eV either way. Silica's is 9.9 eV against a measured 8.9 (Afanas'ev and Stesmans, 2000).", "The quick quench leaves defects in some films, such as molecules of water, or silicon with under four anions."], "against_photoemission": "This very pair wasn't compared. In the check's TiO₂ on monolayer MoS₂, the barrier for holes is within 0.1 eV of one group's measured value. In the check's TiO₂ on multilayer MoS₂, the barrier for holes is 2.49 eV above one group's measured value. Those two groups' measurements conflict by about 2.5 eV, once the calculated change with thickness is allowed for. This design may miss by another amount.", "this_stack": {"electron_barrier_ev": 0.632, "hole_barrier_ev": 2.115, "r2scan_gap_at_one_k_point_ev": 1.876}, "mean_of_all_stacks": {"electron_barrier_ev": 0.521, "hole_barrier_ev": 2.227, "percent_with_a_gap": 100.0}, "partly_crystallised": false, "strongest_bragg_peak_of_the_cations": 0.294, "closest_pair_across_without_hydrogen": {"atoms": "S–O", "angstrom": 3.03}, "hydrogens_on_no_anion": 0, "oxygens_with_two_or_more_hydrogens": 1, "quench_ps": 14.7, "structure_from_learned_potential": {"lattice_angstrom": [[11.0, 0.0, 0.0], [-5.5, 9.526, 0.0], [0.0, 0.0, 26.22]], "sites_fractional": [["Mo", 0.1633, 0.6652, 0.0616], ["S", 0.8314, 0.3319, 0.0022], ["S", 0.8294, 0.3322, 0.1207], ["Mo", 0.3305, 0.9984, 0.0611], ["S", 0.9979, 0.6655, 0.0019], ["S", 0.997, 0.6653, 0.1207], ["Mo", 0.1638, 0.1648, 0.0619], ["S", 0.8313, 0.8327, 0.002], ["S", 0.8305, 0.8311, 0.1207], ["Mo", 0.3299, 0.4984, 0.0613], ["S", 0.9969, 0.1654, 0.0037], ["S", 0.9971, 0.1653, 0.1213], ["Mo", 0.4969, 0.8318, 0.0613], ["S", 0.1625, 0.4983, 0.0026], ["S", 0.1641, 0.4994, 0.1211], ["Mo", 0.4973, 0.3313, 0.061], ["S", 0.1637, 0.9989, 0.0022], ["S", 0.164, 0.9981, 0.1207], ["Mo", 0.6642, 0.666, 0.0608], ["S", 0.3295, 0.331, 0.0022], ["S", 0.3312, 0.3324, 0.1208], ["Mo", 0.8299, 0.9978, 0.0619], ["S", 0.4966, 0.6652, 0.0019], ["S", 0.4976, 0.6656, 0.1203], ["Mo", 0.6636, 0.1649, 0.0611], ["S", 0.3302, 0.8316, 0.0021], ["S", 0.3304, 0.8324, 0.1205], ["Mo", 0.8315, 0.4989, 0.0611], ["S", 0.4972, 0.1646, 0.0015], ["S", 0.4967, 0.1645, 0.1203], ["Mo", 0.9973, 0.8314, 0.0613], ["S", 0.6645, 0.4988, 0.0018], ["S", 0.665, 0.5005, 0.1194], ["Mo", 0.9968, 0.3322, 0.0622], ["S", 0.6638, 0.9978, 0.0021], ["S", 0.6627, 0.9984, 0.1207], ["O", 0.0769, 0.4333, 0.5094], ["O", 0.5551, 0.1165, 0.2858], ["O", 0.5136, 0.8976, 0.5695], ["O", 0.9477, 0.4595, 0.6147], ["O", 0.1591, 0.8974, 0.4334], ["Ti", 0.8717, 0.5227, 0.6593], ["Ti", 0.1638, 0.3364, 0.5348], ["Ti", 0.8966, 0.557, 0.3197], ["O", 0.9718, 0.8312, 0.4973], ["O", 0.9383, 0.5815, 0.4887], ["O", 0.7448, 0.0607, 0.2436], ["Ti", 0.8248, 0.0807, 0.5957], ["O", 0.3481, 0.9827, 0.6052], ["O", 0.2584, 0.9965, 0.3332], ["O", 0.7557, 0.9743, 0.7326], ["Ti", 0.6324, 0.8322, 0.6894], ["O", 0.8534, 0.095, 0.4246], ["O", 0.7314, 0.7387, 0.6835], ["Ti", 0.2068, 0.9861, 0.7227], ["O", 0.3255, 0.4109, 0.4988], ["O", 0.2691, 0.4414, 0.8925], ["O", 0.4676, 0.2467, 0.5982], ["O", 0.2314, 0.0509, 0.5259], ["Ti", 0.0987, 0.9086, 0.3696], ["O", 0.4717, 0.2633, 0.3306], ["O", 0.8877, 0.4725, 0.7201], ["O", 0.597, 0.1733, 0.6734], ["O", 0.9909, 0.7133, 0.6543], ["Zr", 0.0278, 0.4378, 0.7607], ["O", 0.1674, 0.6535, 0.4391], ["O", 0.0244, 0.5988, 0.2685], ["O", 0.5827, 0.9469, 0.4606], ["O", 0.5692, 0.2389, 0.8555], ["O", 0.2994, 0.0398, 0.7818], ["Ti", 0.2794, 0.6966, 0.7107], ["Ti", 0.7139, 0.1236, 0.7157], ["O", 0.5457, 0.3349, 0.2207], ["O", 0.257, 0.4895, 0.5918], ["O", 0.5082, 0.3198, 0.7566], ["Ti", 0.7159, 0.1267, 0.4334], ["Ti", 0.3785, 0.2706, 0.3885], ["Ti", 0.2675, 0.1134, 0.5939], ["O", 0.4632, 0.139, 0.4107], ["Ti", 0.177, 0.8127, 0.6186], ["O", 0.0157, 0.9363, 0.7131], ["O", 0.1354, 0.7414, 0.5558], ["O", 0.664, 0.7265, 0.4887], ["O", 0.6553, 0.9967, 0.6504], ["O", 0.6676, 0.1209, 0.367], ["Zr", 0.504, 0.296, 0.6822], ["O", 0.5182, 0.1834, 0.5084], ["O", 0.4347, 0.6615, 0.4226], ["O", 0.3997, 0.8771, 0.3728], ["O", 0.0315, 0.1139, 0.7864], ["O", 0.4675, 0.7647, 0.7231], ["O", 0.2703, 0.164, 0.4442], ["O", 0.6429, 0.1248, 0.7758], ["O", 0.1693, 0.6454, 0.7651], ["O", 0.0638, 0.1601, 0.4997], ["Ti", 0.108, 0.7538, 0.4868], ["Ti", 0.4496, 0.055, 0.3457], ["O", 0.8962, 0.0047, 0.6438], ["O", 0.311, 0.2534, 0.8428], ["O", 0.9747, 0.7426, 0.3441], ["O", 0.1992, 0.5019, 0.6945], ["Zr", 0.7902, 0.6495, 0.5178], ["Ti", 0.0017, 0.4625, 0.4355], ["O", 0.5509, 0.5145, 0.5678], ["O", 0.9027, 0.2354, 0.7174], ["Ti", 0.3816, 0.681, 0.5863], ["O", 0.919, 0.4837, 0.3806], ["Zr", 0.8903, 0.3701, 0.5459], ["Ti", 0.614, 0.5915, 0.6276], ["Ti", 0.011, 0.1843, 0.3817], ["O", 0.5307, 0.7099, 0.6269], ["Ti", 0.9732, 0.092, 0.7217], ["Ti", 0.4291, 0.2103, 0.8115], ["O", 0.7809, 0.9655, 0.5433], ["O", 0.7144, 0.175, 0.5753], ["O", 0.7465, 0.4459, 0.5548], ["O", 0.1292, 0.2316, 0.6919], ["Ti", 0.2443, 0.386, 0.654], ["Ti", 0.6136, 0.3292, 0.2825], ["O", 0.2097, 0.2478, 0.3533], ["O", 0.0251, 0.0153, 0.4001], ["O", 0.7979, 0.3419, 0.2874], ["O", 0.1608, 0.3955, 0.7998], ["Ti", 0.7208, 0.2215, 0.8367], ["O", 0.4277, 0.6834, 0.5183], ["Ti", 0.143, 0.2501, 0.8339], ["O", 0.0187, 0.1882, 0.888], ["O", 0.614, 0.4795, 0.481], ["Ti", 0.5441, 0.0562, 0.607], ["O", 0.9226, 0.1738, 0.3248], ["Ti", 0.4788, 0.5531, 0.4657], ["O", 0.4585, 0.4449, 0.4067], ["Ti", 0.3688, 0.7797, 0.4307], ["O", 0.4302, 0.4416, 0.6652], ["O", 0.3309, 0.8807, 0.4846], ["O", 0.8207, 0.3006, 0.4674], ["O", 0.8868, 0.3672, 0.8182], ["O", 0.8, 0.7199, 0.5925], ["O", 0.2144, 0.2466, 0.5943], ["O", 0.9722, 0.2454, 0.5782], ["Ti", 0.7564, 0.1634, 0.2997], ["Ti", 0.922, 0.8481, 0.6464], ["Ti", 0.3658, 0.0628, 0.4726], ["O", 0.3028, 0.1298, 0.6772], ["O", 0.0989, 0.9431, 0.6139], ["O", 0.2809, 0.7216, 0.6337], ["Ti", 0.6072, 0.8547, 0.5133], ["O", 0.2381, 0.8527, 0.6981], ["Ti", 0.566, 0.3566, 0.5375], ["O", 0.7176, 0.5128, 0.3024], ["O", 0.0697, 0.3588, 0.4081], ["O", 0.6815, 0.4747, 0.6556], ["Ti", 0.086, 0.0274, 0.4724], ["O", 0.748, 0.1191, 0.8834], ["H", 0.663, 0.0271, 0.2224], ["H", 0.2335, 0.3115, 0.3249], ["H", 0.5805, 0.4205, 0.2014], ["H", 0.104, 0.6923, 0.2673], ["H", 0.0475, 0.2527, 0.9163], ["H", 0.8422, 0.1294, 0.886], ["H", 0.2837, 0.5117, 0.8674], ["H", 0.3563, 0.4406, 0.8942]]}, "structure_after_r2scan": {"lattice_angstrom": [[11.0, 0.0, 0.0], [-5.5, 9.526, 0.0], [0.0, 0.0, 26.22]], "sites_fractional": [["Mo", 0.1451, 0.6626, 0.0631], ["S", 0.8127, 0.3291, 0.0033], ["S", 0.8108, 0.3294, 0.1228], ["Mo", 0.3119, 0.9958, 0.0626], ["S", 0.9792, 0.6629, 0.0032], ["S", 0.9783, 0.6626, 0.1224], ["Mo", 0.1454, 0.1625, 0.0635], ["S", 0.8126, 0.8307, 0.003], ["S", 0.8114, 0.8287, 0.1224], ["Mo", 0.3117, 0.4955, 0.0629], ["S", 0.9785, 0.1633, 0.0049], ["S", 0.9783, 0.1623, 0.1232], ["Mo", 0.478, 0.829, 0.0626], ["S", 0.1443, 0.4954, 0.0038], ["S", 0.146, 0.4966, 0.1229], ["Mo", 0.4784, 0.3286, 0.0626], ["S", 0.145, 0.9965, 0.0034], ["S", 0.1453, 0.9951, 0.1225], ["Mo", 0.6454, 0.6638, 0.0621], ["S", 0.3113, 0.3282, 0.0036], ["S", 0.313, 0.3295, 0.1227], ["Mo", 0.8115, 0.9957, 0.0633], ["S", 0.4774, 0.6622, 0.0029], ["S", 0.4789, 0.6629, 0.122], ["Mo", 0.645, 0.1627, 0.0627], ["S", 0.3113, 0.8288, 0.0031], ["S", 0.312, 0.8296, 0.1223], ["Mo", 0.8127, 0.4961, 0.0625], ["S", 0.4786, 0.1623, 0.0028], ["S", 0.478, 0.1619, 0.122], ["Mo", 0.9783, 0.8292, 0.0628], ["S", 0.6455, 0.4959, 0.0029], ["S", 0.6461, 0.498, 0.1208], ["Mo", 0.9783, 0.3297, 0.0638], ["S", 0.6454, 0.9959, 0.0033], ["S", 0.6438, 0.9955, 0.1222], ["O", 0.0824, 0.4338, 0.5091], ["O", 0.563, 0.1194, 0.2853], ["O", 0.52, 0.8989, 0.5687], ["O", 0.9565, 0.4639, 0.6132], ["O", 0.1639, 0.8982, 0.4334], ["Ti", 0.8765, 0.5236, 0.6577], ["Ti", 0.1692, 0.3379, 0.5344], ["Ti", 0.904, 0.5602, 0.3192], ["O", 0.977, 0.8307, 0.4975], ["O", 0.9442, 0.5811, 0.4884], ["O", 0.7566, 0.0693, 0.2421], ["Ti", 0.8288, 0.0798, 0.5945], ["O", 0.3544, 0.984, 0.606], ["O", 0.2676, 0.0043, 0.3347], ["O", 0.7641, 0.977, 0.7316], ["Ti", 0.6373, 0.8332, 0.6891], ["O", 0.8564, 0.0955, 0.425], ["O", 0.7371, 0.74, 0.6831], ["Ti", 0.2133, 0.9868, 0.7227], ["O", 0.3318, 0.4111, 0.4985], ["O", 0.2624, 0.4353, 0.8934], ["O", 0.4721, 0.2483, 0.5975], ["O", 0.2378, 0.0518, 0.5257], ["Ti", 0.1054, 0.9125, 0.3694], ["O", 0.4812, 0.2658, 0.3309], ["O", 0.8913, 0.4696, 0.718], ["O", 0.6045, 0.1758, 0.6716], ["O", 0.9977, 0.7145, 0.655], ["Zr", 0.0302, 0.4372, 0.7608], ["O", 0.1721, 0.6545, 0.4385], ["O", 0.0299, 0.6034, 0.2672], ["O", 0.5863, 0.9472, 0.4596], ["O", 0.5718, 0.2338, 0.8549], ["O", 0.3027, 0.0389, 0.7823], ["Ti", 0.2839, 0.6951, 0.7106], ["Ti", 0.7207, 0.1256, 0.7145], ["O", 0.5542, 0.3405, 0.2212], ["O", 0.2639, 0.4912, 0.5912], ["O", 0.5165, 0.3204, 0.7564], ["Ti", 0.72, 0.1291, 0.4331], ["Ti", 0.3826, 0.2692, 0.3878], ["Ti", 0.2731, 0.1143, 0.5934], ["O", 0.4708, 0.1421, 0.411], ["Ti", 0.1813, 0.8118, 0.6188], ["O", 0.0218, 0.938, 0.7124], ["O", 0.144, 0.7433, 0.5555], ["O", 0.6689, 0.7254, 0.4873], ["O", 0.6598, 0.997, 0.6499], ["O", 0.6737, 0.1252, 0.3665], ["Zr", 0.5085, 0.2963, 0.6822], ["O", 0.5239, 0.1814, 0.5088], ["O", 0.4408, 0.6639, 0.4226], ["O", 0.4063, 0.8797, 0.3721], ["O", 0.0406, 0.1144, 0.7864], ["O", 0.4733, 0.7661, 0.7231], ["O", 0.2759, 0.1627, 0.4438], ["O", 0.644, 0.1243, 0.7736], ["O", 0.171, 0.6443, 0.7645], ["O", 0.0703, 0.1622, 0.499], ["Ti", 0.1135, 0.7544, 0.4866], ["Ti", 0.459, 0.0593, 0.3454], ["O", 0.9, 0.0035, 0.6424], ["O", 0.3192, 0.2596, 0.8412], ["O", 0.9841, 0.7469, 0.3437], ["O", 0.2045, 0.5028, 0.6938], ["Zr", 0.7932, 0.6483, 0.5173], ["Ti", 0.0063, 0.4649, 0.4352], ["O", 0.5607, 0.5191, 0.5664], ["O", 0.9101, 0.2365, 0.7173], ["Ti", 0.3878, 0.6829, 0.5861], ["O", 0.9243, 0.4863, 0.3801], ["Zr", 0.8947, 0.3693, 0.5456], ["Ti", 0.6212, 0.5936, 0.6271], ["Ti", 0.0154, 0.1856, 0.3824], ["O", 0.5367, 0.7108, 0.6267], ["Ti", 0.9792, 0.0928, 0.7226], ["Ti", 0.4338, 0.2103, 0.811], ["O", 0.7865, 0.9653, 0.5419], ["O", 0.7204, 0.1752, 0.574], ["O", 0.7509, 0.4454, 0.5542], ["O", 0.1341, 0.2315, 0.6912], ["Ti", 0.2491, 0.3857, 0.6534], ["Ti", 0.623, 0.3343, 0.2825], ["O", 0.2125, 0.245, 0.3531], ["O", 0.0284, 0.015, 0.4013], ["O", 0.8066, 0.3469, 0.2869], ["O", 0.1628, 0.3951, 0.7994], ["Ti", 0.7231, 0.2174, 0.8349], ["O", 0.4348, 0.6835, 0.5183], ["Ti", 0.1494, 0.2521, 0.8344], ["O", 0.02, 0.1811, 0.8872], ["O", 0.6184, 0.4771, 0.4797], ["Ti", 0.5492, 0.0582, 0.6064], ["O", 0.9272, 0.1765, 0.3257], ["Ti", 0.4837, 0.5526, 0.4647], ["O", 0.4606, 0.444, 0.4057], ["Ti", 0.3732, 0.7811, 0.4297], ["O", 0.435, 0.4411, 0.6648], ["O", 0.3352, 0.88, 0.484], ["O", 0.8268, 0.3026, 0.467], ["O", 0.8881, 0.3669, 0.8177], ["O", 0.8068, 0.719, 0.5923], ["O", 0.2198, 0.2475, 0.594], ["O", 0.9772, 0.2448, 0.5778], ["Ti", 0.7635, 0.1676, 0.2986], ["Ti", 0.9284, 0.8501, 0.6466], ["Ti", 0.3714, 0.0631, 0.472], ["O", 0.3079, 0.1299, 0.6769], ["O", 0.1051, 0.9435, 0.6137], ["O", 0.2859, 0.7218, 0.6339], ["Ti", 0.6121, 0.8546, 0.512], ["O", 0.2449, 0.8536, 0.6982], ["Ti", 0.5706, 0.3563, 0.5364], ["O", 0.7253, 0.5169, 0.3034], ["O", 0.0749, 0.36, 0.4086], ["O", 0.6856, 0.4755, 0.6555], ["Ti", 0.0893, 0.0266, 0.4725], ["O", 0.7511, 0.1074, 0.8775], ["H", 0.68, 0.0327, 0.218], ["H", 0.2359, 0.3126, 0.3259], ["H", 0.5924, 0.4238, 0.2001], ["H", 0.1074, 0.6979, 0.264], ["H", 0.0475, 0.2277, 0.9198], ["H", 0.8468, 0.1225, 0.8822], ["H", 0.2672, 0.5133, 0.8747], ["H", 0.3577, 0.4532, 0.8958]]}, "definitions": "The barrier for holes is the channel's valence edge less the insulator's, and that for electrons is the insulator's conduction edge less the channel's. By our own rule, the glass's valence edge passes over one filled level for every 20 anions, which in oxides usually puts it 0.2 to 0.7 eV under the highest, and with nitrogen can put it further. Its conduction edge passes over up to as many empty levels that are spread over fewer than ten atoms.", "run_times": ["r²SCAN and HSE06 on the channel in our DFT code, 2 runs (3 to 12 atoms): 8 to 30 s each on 16 vCPUs (AMD EPYC, Intel Xeon).", "melt, quench and vibrations of the glass with PET-MAD, 6 runs (102 atoms): 1,871 to 3,181 s each on 4 vCPUs (AMD EPYC).", "r²SCAN relaxation of the glass in our DFT code, 6 runs (102 atoms): 281 to 571 s each on 16 vCPUs (AMD EPYC, Intel Xeon).", "levels of the glass in our DFT code, once with HSE06 and twice with dielectric-dependent PBE0, 6 runs (102 atoms): 290 to 470 s each on 16 vCPUs (AMD EPYC, Intel Xeon).", "melt and quench of the film with PET-MAD, 16 runs (126 atoms): 878 to 4,429 s each on 4 vCPUs (AMD EPYC, Intel Xeon).", "relaxation of the sheet on the film with PET-MAD and D3, 16 runs (162 atoms): 410 to 1,611 s each on 4 vCPUs (AMD EPYC, Intel Xeon).", "r²SCAN+rVV10 relaxation of the stack in our DFT code, 15 runs (162 atoms): 62 to 128 s each on 16 vCPUs (AMD EPYC, Intel Xeon).", "r²SCAN+rVV10 relaxation of the stack in our DFT code, with no result as it stopped with an error, 2 runs: 146 to 153 s each on 16 vCPUs (AMD EPYC)."]}